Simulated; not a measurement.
{"step": "Ru(PhEt)(chd)* → Ru(cyclo[CH2CHCHCHCHCH])(PhEt)* + H*", "covered_by": "O*, 8 in the cell, or 5.0 a nm²", "abbreviations": {"PhEt": "ethylbenzene, C8H10", "chd": "1,3-cyclohexadiene, C6H8"}, "face": "Ru(0001)", "about": "Part of a network of reactions for the thermal atomic layer deposition of Ru on itself. The slab was cut from the crystal at rev-vdW-DF2's lattice (a = 2.711, c = 4.276 Å), and is 6.4 Å thick, with its lowest 50% of atoms held. In rev-vdW-DF2's tests of this slab with Cl, CO and an adatom, a finer k-mesh than the energies' moved an energy of adsorption by up to 0.01 eV (0.5%), a wider cell (where the site was the same) by 0.01 eV (0.6%), and more held layers by 0.07 eV (3.3%), where the percentages are of those energies' mean size.", "method": "Plane-wave PAW DFT in our DFT code. rev-vdW-DF2 made the structures and vibrations, from starts that learned potentials proposed, and r²SCAN+rVV10, optB88-vdW and RPBE are single points on those structures. optB88-vdW is close kin to rev-vdW-DF2, so their agreement shows little. RPBE has no dispersion, so it binds large fragments too weakly, to the slab and to each other. A star marks what is adsorbed. Energies are electronic, with no zero-point energy unless they say so. PET-MAD ran with D3 dispersion. The slab is Ru100, with its lowest 50 atoms held, in a cell of 1.59 nm² by 27.5 Å, with a dipole correction. Its k-mesh is 2×2 shifted for structures and 3×3 shifted for energies, which are extrapolated from a Gaussian smearing of 0.2 eV. Each energy had a search for lower electronic states. rev-vdW-DF2's also tested for a magnet, and the other methods have spin only where it found one. In a bond or a structure the slab's atoms are marked (s) and the layer's (l), and z is from the slab's highest atom under the layer alone. Atoms count as bonded within 1.22 times the sum of their covalent radii plus 0.1 Å, and hollows of different stacking aren't told apart. Wavenumbers are with the slab held still, so by the reduced mass the stretch of a bond to one of its atoms is too low, by up to about half where that atom is much the lighter. The layer is held still too, so the stretch of a heavy atom's bond to one of its light atoms can be several times too low. The layer's copies are spectators, and whatever the equation names is added to them. Every structure has that same count, which stay whole on the slab but are arranged anew, and its energy is taken against the layer alone, as its own search arranged it, which needn't be the lowest way. What is added can squeeze the spectators into the rest of a small cell, which can cost more than on a wide face at this coverage. Only a metal atom that is added, bare or in a complex, may bond to spectators, and not if one of its ligands is their like. Any other bond to one counts as another species, and so as another step. Whether such a layer would form, or last at a process's temperature, isn't tested here. Each reactant and product is at its lowest found, in a cell of its own with the whole layer. But Ru(PhEt)(chd)* was sought by landing the free molecule, so a lower form may lie behind a barrier. A path may pass through such a form, and the values still count from the given one.", "the_layer_alone_in_rev-vdW-DF2": {"copies_by_their_bonds": {"O to 3 Ru": 8}}, "search": "The learned potential PET-MAD began 18 scans and 40 guesses with the bonds half made, tried tops in 112 further arrangements of the spectators, and refined the lowest. DFT tried 3 of its lowest paths, and a lower one may exist. Moves between sites, of the spectators too, are taken to be faster than the step.", "known_errors": ["Against 15 barriers of small molecules on Ru, Rh, Ir and NiAl, derived from measurements (three are those of functionals that match molecular beams, one of them RPBE), the mean absolute error was 0.41 eV (46% of the mean size) in rev-vdW-DF2, 0.50 (55%) in r²SCAN+rVV10, 0.35 (39%) in optB88-vdW and 0.16 (18%) in RPBE. On average rev-vdW-DF2 put the 7 from the gas 0.56 eV (77%) too low, the 5 splittings on the surface 0.29 eV (31%) too low and the 3 recombinations 0.28 eV (22%) too high. In rev-vdW-DF2, 29 differences between them of over 0.2 eV (0.87 on average) were 58% off, and 86% had the right sign. So rev-vdW-DF2 missed our pass mark (0.2 eV and 25%, with differences under 50% off and 85% right in sign). RPBE met it. Trends between faces are barely tested. No measured case had a halogen, a precursor or a large ligand, or was on Mo or a silicide.", "In all 26 whole reactions that were checked against tabulated enthalpies (of metal halides, carbonyls and RuO₄), all four methods put the way from the gaseous precursor to the film too far uphill, by a mean 1.6 to 1.9 eV a molecule (47% to 57% of the mean size). Their spread doesn't show this error, and how it's shared among the steps is unknown.", "That check is of clean faces. Among spectators only two values were checked, water's binding among O on Ru and CO's barrier to burning among O on Rh (with 0.44 of a layer, against the measured 0.5), and the mean absolute error was 0.18 eV (20% of the mean size) in rev-vdW-DF2, 0.33 (37%) in r²SCAN+rVV10, 0.18 (21%) in optB88-vdW and 0.27 (30%) in RPBE. These are too few for a pass.", "A lower arrangement may exist. A fragment that is no step's reactant has seldom had such a start.", "Of 161 random states and tops on covered faces, a search twice as long from another seed found one lower by over 0.1 eV for 29 (18%), by 1.12 eV at most, and only a higher one for 25. It found one for 1 of the 2 that had none.", "In 14 random cases with no spin in the narrower cells, VASP's r²SCAN+rVV10 gave the saddles' heights over their two ends within 0.008 eV of this program's on average (1.0% of their mean size), and 0.04 eV at worst."], "outcome": "The top is a saddle that was converged on DFT's forces, with a negative curvature along its mode. DFT relaxations from its two sides gave the structures before and after it. Those could stop at 0.05 eV/Å, so either may be a shelf and no true minimum.", "top_above_the_reactants_eV": {"covered": {"rev-vdW-DF2": 1.46, "r²SCAN+rVV10": 1.57, "optB88-vdW": 1.33, "RPBE": 1.01, "range": "0.56 eV, 42% of their mean size (0.24 eV without RPBE)"}, "clean": {"r²SCAN+rVV10": 1.34, "optB88-vdW": 1.04, "RPBE": 0.51}}, "top_above_the_free_molecule_eV": {"covered": {"rev-vdW-DF2": -0.37, "r²SCAN+rVV10": -0.64, "optB88-vdW": -0.43, "RPBE": 1.63, "range": "2.27 eV, 296% of their mean size (0.27 eV without RPBE)", "signs": "differ, but only by RPBE's"}, "clean": {"r²SCAN+rVV10": -1.05, "optB88-vdW": -0.81, "RPBE": 0.9}}, "rise_of_the_top_from_the_clean_face_eV": {"r²SCAN+rVV10": 0.41, "optB88-vdW": 0.38, "RPBE": 0.73, "signs": "agree"}, "rates": {"about": "By transition-state theory, at kT/h over the highest in free energy of the top and the two sides, with no tunnelling, diffusion or count of equivalent paths. Where two fragments meet, a constant is per site, and is to be multiplied by both coverages. The adsorbate's atoms vibrate harmonically on a rigid slab, with imaginary modes and those under 50 cm⁻¹ raised to that, which understates the entropy of what is loosely bound. They leave out the layer's own vibrations and the entropy of its arrangements. The products apart have no energy here, so no rise to them is counted.", "°C": [200, 300, 400], "forward": {"rev-vdW-DF2_zero_point_change_to_the_top_eV": -0.14, "rev-vdW-DF2_prefactor_over_the_top_at_300_°C_per_s": "7.3e+12", "log10_rate_constant_per_s": {"rev-vdW-DF2": [-1.2, 1.3, 3.1], "r²SCAN+rVV10": [-2.4, 0.3, 2.2], "optB88-vdW": [0.2, 2.5, 4.1], "RPBE": [3.6, 5.2, 6.4], "range": [6.0, 4.9, 4.2], "range_without_RPBE": [2.6, 2.2, 1.9]}}, "from_the_gas": {"about": "Of an ideal gas that is trapped at every collision, and then either leaves or takes this step, on 15 sites a nm². It assumes a free way to where the path begins, which may be a ready hole in the layer, so the real chance may be orders of magnitude lower.", "collisions_per_site_and_s_at_10_Pa": [4800.0, 4300.0, 4000.0], "log10_chance_per_collision_if_the_way_in_is_free": {"rev-vdW-DF2": [-0.4, -1.1, -1.6], "r²SCAN+rVV10": [0.0, 0.0, -0.1], "optB88-vdW": [-0.1, -0.6, -1.1], "RPBE": [-21.5, -18.6, -16.6], "range": [21.5, 18.6, 16.5], "range_without_RPBE": [0.4, 1.1, 1.5]}}}, "in_rev-vdW-DF2": {"apart": {"Ru(PhEt)(chd)*": "C to 1 Ru (×3)"}, "along_the_path": {"before": {"eV_against_the_top_on_the_structures_mesh": -0.52, "parting_C26–H27_Å": 1.15, "bonded": "H to 1 Ru"}, "top": {"eV_against_the_top_on_the_structures_mesh": 0.0, "parting_C26–H27_Å": 1.63, "bonded": "C to 1 Ru; H to 1 Ru"}, "after": {"eV_against_the_top_on_the_structures_mesh": -0.47, "parting_C26–H27_Å": 2.35, "bonded": "C to 1 Ru (×2); H to 3 Ru"}}, "at_the_top": {"bonds_to_the_slab_Å": {"C26–Ru(s)": [2.28], "H27–Ru(s)": [1.72]}, "own_bonds_Å": {"C2–C6": 1.53, "Ru1–C9": 2.25, "C6–C9": 1.5, "Ru1–C10": 2.21, "C9–C10": 1.43, "Ru1–C12": 2.24, "C10–C12": 1.42, "Ru1–C14": 2.23, "C12–C14": 1.42, "Ru1–C16": 2.24, "C14–C16": 1.42, "Ru1–C18": 2.24, "C9–C18": 1.42, "C16–C18": 1.42, "Ru1–C20": 2.15, "Ru1–C22": 2.12, "C20–C22": 1.43, "Ru1–C24": 2.15, "C22–C24": 1.45, "C24–C26": 1.52, "C26–C29": 1.52, "Ru1–C32": 2.17, "C20–C32": 1.44, "C29–C32": 1.52}, "bader_charge_e": 0.07, "bader_charges_e": {"Ru1": 0.65, "C2": 0.02, "C6": 0.07, "C9": -0.06, "C10": -0.09, "C12": -0.07, "C14": -0.07, "C16": -0.08, "C18": -0.09, "C20": -0.1, "C22": -0.11, "C24": -0.13, "C26": -0.14, "C29": 0.06, "C32": -0.11}, "work_function_eV": {"the_layer_alone": 5.69, "with_it": 4.49}, "wavenumbers_cm-1": "829i 30 36 42 57 64 80 104 114 140 150 180 220 229 244 308 317 361 368 385 388 409 438 464 475 529 550 564 589 610 628 656 673 751 767 799 816 833 846 853 872 877 888 901 910 930 949 950 982 993 1005 1017 1032 1042 1047 1066 1088 1119 1129 1133 1160 1185 1214 1225 1239 1271 1287 1294 1321 1359 1370 1379 1393 1396 1409 1418 1436 1440 1450 1474 1499 1587 2631 2832 2888 2915 2933 2936 2949 3003 3016 3020 3030 3066 3071 3081 3082 3089 3098", "to_the_nearest_spectators_Å": ["H28–O(l) 2.16", "H31–O(l) 2.48", "H19–O(l) 2.59"], "structure_Å": "Ru1 0.00 0.00 4.31; C2 -4.59 1.08 3.86; H3 -4.43 2.08 3.44; H4 -4.79 1.19 4.94; H5 -5.48 0.65 3.39; C6 -3.36 0.19 3.63; H7 -3.21 0.06 2.53; H8 -3.54 -0.82 4.03; C9 -2.11 0.77 4.22; C10 -1.73 0.50 5.58; H11 -2.32 -0.21 6.16; C12 -0.59 1.10 6.17; H13 -0.31 0.86 7.19; C14 0.26 1.94 5.38; H15 1.17 2.35 5.81; C16 -0.10 2.22 4.03; H17 0.55 2.84 3.41; C18 -1.27 1.65 3.48; H19 -1.51 1.84 2.43; C20 1.25 -1.62 4.94; H21 1.64 -1.66 5.96; C22 1.90 -0.86 3.92; H23 2.84 -0.32 4.08; C24 1.14 -0.84 2.69; H25 1.46 -0.07 1.94; C26 0.67 -2.20 2.20; H27 -0.46 -1.68 1.15; H28 1.55 -2.86 2.09; C29 -0.27 -2.82 3.22; H30 -0.12 -3.91 3.27; H31 -1.33 -2.67 2.94; C32 -0.03 -2.15 4.56; H33 -0.65 -2.54 5.38; Ru(s) 0.49 -2.45 -0.06; O(l) 3.11 -4.02 1.14; O(l) -2.21 -4.08 1.10; O(l) -3.45 3.01 1.17"}}, "notes": ["In RPBE the reactant lies above the free molecule at this structure, so barriers and rates from that state mean little there."], "doubts": ["The barrier to getting through the layer from the gas has no estimate here, and may be what limits this step."], "run_times": ["a search for a fragment's layers with the learned potential PET-MAD (137 atoms): 3,325 s on 16 vCPUs (AMD EPYC).", "anneals by molecular dynamics, and relaxations with a learned potential, and not DFT (108 atoms): 91 s on one shared H100.", "relaxations with a learned potential, and not DFT (108 atoms): 1 s on one shared H100.", "rev-vdW-DF2 relaxation of a slab in our DFT code, 4 runs (108 atoms): 76 to 169 s each on 16 vCPUs (AMD EPYC).", "rev-vdW-DF2 single point on a slab in our DFT code, with a search for lower electronic states, 3 runs (108 atoms): 48 to 780 s each on 16 vCPUs (AMD EPYC).", "a search for a fragment's poses with the learned potential PET-MAD (133 atoms): 677 s on 16 vCPUs (AMD EPYC).", "a search for a step's saddles with the learned potential PET-MAD, 2 runs (133 to 141 atoms): 2,397 to 3,842 s each on 16 vCPUs (AMD EPYC).", "a search for a fragment's poses among spectators with the learned potential PET-MAD (141 atoms): 672 s on 16 vCPUs (Intel Xeon).", "rev-vdW-DF2 search for a saddle and its ends in our DFT code, with the learned potential PET-MAD choosing the steps (141 atoms): 13,284 s on 16 vCPUs (Intel Xeon).", "r²SCAN+rVV10 single point on a slab in our DFT code, with a search for lower electronic states, 2 runs (108 to 141 atoms): 284 to 519 s each on 16 vCPUs (AMD EPYC).", "optB88-vdW single point on a slab in our DFT code, with a search for lower electronic states, 2 runs (108 to 141 atoms): 93 to 467 s each on 16 vCPUs (AMD EPYC, Intel Xeon).", "RPBE single point on a slab in our DFT code, with a search for lower electronic states, 2 runs (108 to 141 atoms): 75 to 213 s each on 16 vCPUs (AMD EPYC, Intel Xeon).", "a run of our DFT code that needed more memory (141 atoms): 1,275 s on 16 vCPUs (AMD EPYC).", "rev-vdW-DF2 single point on a slab in our DFT code, with a search for lower electronic states (141 atoms): 534 s on 32 vCPUs (AMD EPYC).", "rev-vdW-DF2 force constants of an adsorbate by finite differences in our DFT code, 6 runs (141 atoms): 1,302 to 1,969 s each on 16 vCPUs (AMD EPYC, Intel Xeon)."]}